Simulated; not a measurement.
{"formula": "K2PbZn2S4", "space_group": "C2/m", "property": "relaxed structure and formation energy", "method": {"name": "r²SCAN+rVV10", "program": "dft"}, "notes": ["A learned potential took the relaxation's first steps, and DFT finished it. No distortion of lower symmetry was looked for, except any that an order of spins or orbitals brings, so the crystal may be unstable against one.", "The values with spin–orbit coupling rest on a further run, with no atom moved. All the others leave it out. In our tests on four compounds of Pb, formation energies lay 0.12 eV per atom below measured enthalpies on average without the coupling, and 0.03 below with it.", "The hull is built from a list of measured and predicted phases of these elements, in the same method. Most of those were relaxed by a learned potential and then loosely by DFT, which in a few left the potential's cell as it was.", "Without spin–orbit coupling, which lowers free atoms of Tl, Pb, Bi and Po, the cohesive energy is too high.", "A label such as S1 counts that element's sites, in the structure's order.", "The formation energy is relative to bcc K, fcc Pb, hcp Zn and orthorhombic S₈.", "Our list of phases has no other structure of this formula, so none was compared.", "Without spin–orbit coupling, the gap in r²SCAN+rVV10 of a compound of Pb, Bi or Po can be far wider than the real one, as it is in PbTe and Bi₂Te₃.", "With spin–orbit coupling a gap in r²SCAN+rVV10 is usually too narrow, so it needn't be nearer the real one than the gap without."], "structure": {"cell": {"a": 15.568, "b": 3.975, "c": 7.662, "beta": 111.69}, "sites": [["K", "4i", 0.124, 0, 0.537], ["Pb", "2a", 0, 0, 0], ["Zn", "4i", 0.3268, 0, 0.0237], ["S", "4i", 0.2115, 0, 0.1704], ["S", "4i", 0.4702, 0, 0.2504]], "relaxed_in": "r²SCAN+rVV10", "before_relaxation": {"source": "a calculated one from the Alexandria database", "space_group": "C2/m", "cell": {"a": 15.812, "b": 4.035, "c": 7.826, "beta": 111.89}, "sites": [["K", "4i", 0.123, 0, 0.541], ["Pb", "2a", 0, 0, 0], ["Zn", "4i", 0.327, 0, 0.0247], ["S", "4i", 0.2112, 0, 0.1667], ["S", "4i", 0.4708, 0, 0.248]]}}, "values": {"formation_energy_eV_per_atom": -1.045, "energy_above_hull_meV_per_atom": 30, "cohesive_energy_eV_per_atom": 3.34, "band_gap_eV": 1.83, "gap_is_direct": false, "least_direct_gap_eV": 2.01, "density_g_per_cm3": 4.1, "volume_Å3_per_atom": 24.48, "magnetic_order": "none", "formation_energy_with_spin_orbit_eV_per_atom": -1.017, "band_gap_with_spin_orbit_eV": 1.62, "least_direct_gap_with_spin_orbit_eV": 1.81, "dimensions_of_bonding": 3, "is_polar": false, "nearest_neighbours_Å": {"Zn–S": 2.27, "Pb–S": 2.92, "K–S": 3.24}, "neighbours": {"K": "7 S at 3.24 to 3.55 Å", "Pb": "6 S (4 at 2.92 and 2 at 3.06 Å) and 4 Zn at 3.41 Å [PbS₆ octahedron, angles 83 to 97°]", "Zn": "4 S (1 at 2.27, 2 at 2.42 and 1 at 2.44 Å), 2 Zn at 3.03 Å and 2 Pb at 3.41 Å [ZnS₄ tetrahedron, angles 103 to 115°]", "S1": "3 Zn (2 at 2.42 and 1 at 2.44 Å), 1 Pb at 3.06 Å and 3 K (2 at 3.36 and 1 at 3.55 Å)", "S2": "1 Zn at 2.27 Å, 2 Pb at 2.92 Å and 4 K (2 at 3.24 and 2 at 3.26 Å)"}, "shortest_distances_of_other_pairs_Å": {"K–K": 3.69, "K–Zn": 3.74, "K–Pb": 3.85, "Pb–Pb": 3.97}, "lowest_mixture_of_other_formulas": [{"formula": "K2Zn3S4", "space_group": "Ibam", "share_of_atoms": 0.5, "formation_energy_eV_per_atom": -1.145, "structure_is_from": "the Materials Project"}, {"formula": "K2ZnS2", "space_group": "Ibam", "share_of_atoms": 0.278, "formation_energy_eV_per_atom": -1.273, "structure_is_from": "the Materials Project"}, {"formula": "PbS", "space_group": "Fm-3m", "share_of_atoms": 0.222, "formation_energy_eV_per_atom": -0.671, "structure_is_from": "the Materials Project"}], "energy_above_that_mixture_meV_per_atom": 30}, "notes_on_the_results": {"notes": ["Through its 6 S, Pb shares edges with 2 Pb and 4 Zn, and corners with 2 Zn. Through its 4 S, Zn shares edges with 2 Pb and 2 Zn, and corners with 1 Pb and 2 Zn (Zn–S–Zn 110°). That count leaves out K.", "No moments survive from a start with parallel spins.", "The band gap is indirect, from a point near k = (1, 0.16, −0.5) to the zone-boundary point k = (0, 0, 0.5). The least direct gap lies at a point near k = (0, 0.11, 0.5). Here k is in the reciprocal axes of the conventional cell."], "on_the_method": {"known_error": "On compounds with a large volume per atom in our tests, it missed measured formation enthalpies by 0.06 eV per atom and volumes by 1.7% on average. Its competing phases and elements may have used any of our builds. Put on one zero, their energies agreed within 0.13 meV per atom in nine of ten, but about one magnetic run in fifty ended in another state."}}, "run_times": {"relaxation_and_ground_state": ["The learned potential PET-MAD, first guess at the structure, which DFT may not use (9 atoms): 11 s on 4 vCPUs (AMD EPYC).", "r²SCAN+rVV10 single point, 2 runs (9 atoms): 8 s (36 k-points) and 16 s (48 k-points, spin-polarised) on 4 vCPUs (Intel Xeon).", "r²SCAN+rVV10 single point (9 atoms, 200 k-points): 8 s on 16 vCPUs (Intel Xeon).", "r²SCAN+rVV10 relaxation (9 atoms, 48 k-points, 5 steps): 6 s on 16 vCPUs (Intel Xeon).", "r²SCAN+rVV10 single point with band energies (9 atoms, 48 k-points, bands at 88 k-points): 18 s on 16 vCPUs (Intel Xeon).", "r²SCAN+rVV10 single point with band energies, 2 runs (9 atoms, 48 k-points): 11 s (bands at 22 k-points) and 12 s (bands at 30 k-points) on 4 vCPUs (Intel Xeon).", "r²SCAN+rVV10+SOC single point with band energies, 2 runs (9 atoms, 36 k-points): 6 s (bands at 12 k-points) and 10 s (with a search for the band edges over many further k-points) on 16 vCPUs (Intel Xeon).", "Together these used 17 vCPU-minutes."]}}